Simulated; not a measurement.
{"formula": "CaAg2Ga", "space_group": "Pnma", "property": "orbital make-up of the electronic states", "method": {"name": "r²SCAN, with Löwdin's projections of the states", "program": "our DFT code", "known_error": "In our tests on 61 crystals, our DFT code and VASP agreed within 0.05 eV on a centre and 1 point on a share nine times in ten, but another choice of orbitals often changes a share by 10 to 60% of itself, and typically moves a centre by 0.1 eV, or by 0.3 for an early metal's d and 0.7 for a metal's p."}, "notes": ["Our DFT code projects the states on free atoms' orbitals, made orthogonal by Löwdin's method, and our own script averages over energy, so counts and shares are approximate.", "A shell's centre is the mean energy of the middle 80% of its filled states, over all its element's atoms, and its marks are the means around their 10% and 90% points. Its count includes its share of the bonds, so a formally empty shell has one too.", "Energies are from the Fermi level, and states are counted down to −12 eV, or −17 for Ga 4s and Ga 4p. A shell may have gaps between its marks, so its centre is a mean and needn't be a level. Weight in a distant band can pull a mark far out, and the centre too.", "Densities of states are of both spins, and are converged to about 5%, except beside narrow peaks and in dips. Those at the Fermi level are averaged over about 0.1 eV, so beside a steep edge they take in its tail.", "The rest of the states lies in shells that aren't named, such as most elements' outer s, or in no orbital, as between the atoms. Most metals' empty p shells aren't projected on, so their neighbours' counts and shares take in part of that weight.", "The empty d shell of Ca is projected on for the shares, and not for the counts.", "The d shell of Ca is wide enough to take in part of the neighbours' states, so its weight at the Fermi level can be too high."], "values": {"filled_shells": {"Ag 4d": {"electrons_per_atom": 9.8, "centre_eV": -5.22, "lower_mark_eV": -5.9, "upper_mark_eV": -4.4}, "Ga 4s": {"electrons_per_atom": 1.5, "centre_eV": -6.6, "lower_mark_eV": -8.4, "upper_mark_eV": -1.9}, "Ga 4p": {"electrons_per_atom": 3.1, "centre_eV": -2.44, "lower_mark_eV": -5.8, "upper_mark_eV": -0.4}}, "states_at_the_fermi_level_per_eV_per_atom": 0.31, "mean_states_per_eV_per_atom_in_ranges_from_the_fermi_level": {"−1.5 to 0 eV": 0.37, "−0.3 to 0 eV": 0.31, "0 to 0.3 eV": 0.3, "0 to 1.5 eV": 0.41}, "shares_at_the_fermi_level_percent": {"Ga 4p": 46, "Ca 3d": 24, "Ag 4d": 8, "Ga 4s": 2, "the rest": 21}, "states_at_the_fermi_level_per_eV_per_atom_of_its_element": {"Ca 3d": 0.3, "Ag 4d": 0.047, "Ga 4s": 0.024, "Ga 4p": 0.57}}, "structure": {"cell": {"a": 7.792, "b": 7.393, "c": 5.759}, "sites": [["Ca", "4c", 0.0304, 0.25, 0.1366], ["Ag", "8d", 0.1774, 0.0552, 0.5918], ["Ga", "4c", 0.3753, 0.25, 0.8645]], "relaxed_in": "r²SCAN", "starting_structure": "a calculated one from the Alexandria database"}, "ground_state": {"method": "r²SCAN", "program": "our DFT code", "energy_above_hull_meV_per_atom": 20, "magnetic_order": "none"}, "notes_on_the_results": {"notes": ["Within 1.5 eV of the Fermi level the density of states, per eV and atom and averaged over about 0.1 eV, is highest (0.53) at +1.15 eV. Within 1.5 eV of the Fermi level it is lowest (0.28) at +0.05 eV."]}, "run_times": {"this_property": ["Our DFT code, r²SCAN single point with density of states, 2 runs (16 atoms, 150 k-points, 972-point k-mesh for the density of states): 48 to 52 s each on 16 vCPUs (AMD EPYC).", "Of these, the runs added for the analysis of the shells (methods run: r²SCAN) used 13 vCPU-minutes.", "Of these, the runs added for the analysis of the Fermi level (methods run: r²SCAN) used 14 vCPU-minutes.", "A calculation may also rest on runs that weren't added for it."]}}